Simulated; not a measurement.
{"formula": "RbSc(SeO3)2", "space_group": "P6_3mc", "property": "relaxed structure and ground state", "method": {"name": "rVV10", "program": "VASP 6.6.1", "in_general": "The crystal is relaxed with density functional theory in VASP, a plane-wave PAW code, using rVV10, a nonlocal van der Waals functional, with spin. DFT starts from a learned potential's guess (PET-MAD or PET-OMat) where that lies near the starting structure, and from the starting structure too where the guess goes far. A few collinear magnetic orders are tried wherever a moment survives, and the relaxation keeps the starting symmetry unless such an order lowers it. All this is at 0 K, for perfectly ordered crystals, without zero-point energy, spin–orbit coupling or a Hubbard U. VASP gives the energies, forces and stresses, and our own optimiser moves the atoms and the cell, with the stress corrected for the finite cutoff."}, "structure": {"cell": {"a": 5.7, "c": 11.815}, "sites": [["Rb", "2b", "1/3", "2/3", 0], ["Sc", "2b", "1/3", "2/3", 0.3142], ["Se", "2a", 0, 0, 0.3507], ["Se", "2b", "1/3", "2/3", 0.6493], ["O", "6c", 0.1574, 0.8426, 0.4194], ["O", "6c", 0.492, 0.508, 0.7129]], "relaxed_in": "rVV10", "starting_structure": "a measured one from the Crystallography Open Database", "before_relaxation": {"space_group": "P6_3mc", "cell": {"a": 5.593, "c": 12.233}, "sites": [["Rb", "2b", "1/3", "2/3", 0], ["Sc", "2b", "1/3", "2/3", 0.31], ["Se", "2a", 0, 0, 0.346], ["Se", "2b", "1/3", "2/3", 0.6551], ["O", "6c", 0.1559, 0.8441, 0.4097], ["O", "6c", 0.4894, 0.5106, 0.7129]]}}, "values": {"volume_Å3_per_atom": 16.62, "density_g_per_cm3": 3.84, "formation_energy_eV_per_atom": -1.861, "band_gap_eV": 3.96, "least_direct_gap_eV": 3.96, "magnetic_order": "none"}, "measured": ["Measured at 298 K: a = 5.593 Å and c = 12.233 Å (Song and Ok, Inorganic Chemistry, 2015; COD 4342920). The relaxed volume is 0.3% larger. In the measured cell, the relaxed fractional coordinates put every atom within 0.11 Å of its measured place. One Se atom's 3 nearest O in the measured crystal lie at a mean of 1.67 Å, and in the relaxed one the same atoms lie at a mean of 1.74 Å. Either the calculation or the measurement may be at fault, since published coordinates are often much less sure than the cell."], "notes_on_the_results": {"notes": ["Relaxed RbSc(SeO₃)₂: space group P6_3mc, 20 atoms in the primitive cell, 16.62 Å³ per atom, 3.84 g/cm³", "Neighbours: Rb has 9 O (6 at 3.01 and 3 at 3.05 Å) [3 more O at 3.74 Å]. Sc has 6 O (3 at 2.10 and 3 at 2.14 Å) [ScO₆ octahedron]. Se1 has 3 O at 1.75 Å [SeO₃ trigonal pyramid]. Se2 has 3 O at 1.74 Å [SeO₃ trigonal pyramid]. O1 has 1 Se at 1.75 Å, 1 Sc at 2.14 Å (Se–O–Sc 117°) and 2 Rb at 3.01 Å. O2 has 1 Se at 1.74 Å, 1 Sc at 2.10 Å (Se–O–Sc 171°) and 1 Rb at 3.05 Å. The shortest Rb–Sc distance is 3.71 Å.", "Formation energy: −1.861 eV per atom, from bcc Rb (space group Im-3m), hcp Sc (space group P6_3/mmc), trigonal Se (space group P3_121) and O₂ molecules.", "Magnetism: no moments survive from a start with parallel spins.", "Band gap (rVV10): 3.96 eV, direct, at Γ. The valence bands are as high at a point near k = (0.08, 0.04, 0), to within 0.01 eV. Here k is in the reciprocal axes of the conventional cell."]}, "run_times": {"this_calculation": ["VASP, rVV10 single point, 2 runs (20 atoms): 2.2 min (32 k-points, spin-polarised, light settings) and 2.5 min (81 k-points) on 32 vCPUs.", "The learned potential PET-OMat, finite-difference Hessian to precondition DFT's relaxation (20 atoms): 10 s on 4 vCPUs (AMD EPYC).", "VASP, rVV10 relaxation (20 atoms, 32 k-points, 5 steps): 8.4 min on 32 vCPUs (Intel Xeon).", "VASP, rVV10 single point with band energies (20 atoms, 32 k-points, bands at 49 k-points): 3.6 min on 32 vCPUs (AMD EPYC).", "Together these used 9.0 vCPU-hours."]}}